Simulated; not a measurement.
{"formula": "Ga3AlAs4", "space_group": "P-43m", "property": "a dopant's or impurity's charge states, levels and formation energy", "of": {"defect": "Er on Al's site"}, "series": ["Guests on Al's site in Ga3AlAs4 (P-43m)", "Er on Al's site in different crystals"], "results": {"r²SCAN": {"method": {"name": "r²SCAN supercell at one k-point, searched from several starting structures in PBEsol, corrected for its size, and set against HSE06's band edges, with the energies of the states that are stable or nearly so from a larger supercell of 96 atoms at four k-points, with the 4f electrons of Er held in the core, as many as Er³⁺ has", "program": "VASP 6.6.1 for the supercells and the alignment of the band edges, and our DFT code for the host's permittivities, gap in HSE06 and competing phases, with our own scripts for the search, the relaxations and the size correction", "known_error": "As it's run here, against 16 measured levels of s and p elements on a site (12 in Si or Ge), this method was 0.09 eV off on average, or 7% of the gap (34% at worst), where guessing mid-gap is 31% off. That passed our mark. It gave no value for 2 more. The tests of the method as it's run here weren't blind: the calculation, and our rules for which values count, were refined after results on those cases had been seen, though nothing was fitted to them. Any level at which the 4f shell of Er gains or loses an electron is missing, and so is any charge that needs one. Formation energies were checked only for 8 interstitial 3d metals in Si, and were 0.43 eV (16%) from measured ones on average, and mostly too low.", "formation_energies": "They are VASP's, all raised by 0.05 eV, which is our DFT code's difference from it on single points at a charge of 0, each with its own elements. That is because VASP's PAW files here are lighter."}, "values": {"host_band_gap_in_HSE06_eV": 1.67, "stable_charges": [0], "transition_levels": [], "formation_energy_with_fermi_level_at_valence_band_top_eV": {"+1": 2.77, "0": 2.22, "-1": 4.54}, "formation_energy_with_fermi_level_in_mid_gap_eV": 2.22, "growth_for_these_energies": {"favours_the_defect": "most", "chemical_potentials_from_elements_at_0_K_eV": {"Er": -2.62, "Al": -0.34}, "in_equilibrium_with": ["solid AlAs from the Materials Project", "solid ErAs from the Materials Project"]}}, "bader_charges": {"method": "Bader's partition of r²SCAN's density in our DFT code, on VASP's structures and spins, in units of e. They are usually much smaller than formal charges.", "by_the_cell's_charge": {"0": {"guest": 1.71, "atom_that_it_replaces": 2.1, "nearest_neighbours": [{"element": "As", "count": 4, "mean_charge": -1.02, "in_the_perfect_crystal": -1.1}]}}}, "second_code": {"method": "Our DFT code repeated the stable states in r²SCAN as single points on VASP's structures and spins, with its own PAW files and its own energies of the elements. It then searched each for a lower electronic state, with the spin free and the atoms held. The structures, the band edges, any change in a larger supercell and any hydrogen-like estimate are taken from the first calculation, so those aren't checked.", "formation_energy_from_the_elements_in_mid_gap": {"VASP_eV": -0.11, "dft_eV": -0.05, "difference_as_percent": 50.0}, "search_by_charge": {"0": "It found no state more than 0.05 eV lower."}}}, "HSE06": {"method": {"name": "HSE06 supercell at one k-point, with the atoms relaxed from where r²SCAN left them after a search in PBEsol, and corrected for its size, with r²SCAN's changes of energy in a larger supercell of 96 atoms at four k-points, with the 4f electrons of Er held in the core, as many as Er³⁺ has", "program": "Our DFT code, after the semilocal runs in VASP 6.6.1, with our own scripts for the search, the relaxations and the size correction", "known_error": "As it's run here, against 18 measured levels of s and p elements on a site (13 in Si or Ge), this method was 0.08 eV off on average, or 9% of the gap (36% at worst), and mostly too high, where guessing mid-gap is 32% off. That passed our mark. The tests of the method as it's run here weren't blind: the calculation, and our rules for which values count, were refined after results on those cases had been seen, though nothing was fitted to them. Any level at which the 4f shell of Er gains or loses an electron is missing, and so is any charge that needs one."}, "values": {"host_band_gap_eV": 1.67, "stable_charges": [0], "transition_levels": []}}, "DD-RSH-CAM": {"method": {"name": "DD-RSH-CAM supercell at one k-point, with the atoms relaxed from where r²SCAN left them after a search in PBEsol, and corrected for its size, with r²SCAN's changes of energy in a larger supercell of 96 atoms at four k-points, with the 4f electrons of Er held in the core, as many as Er³⁺ has", "program": "Our DFT code, after the semilocal runs in VASP 6.6.1, with our own scripts for the search, the relaxations and the size correction", "known_error": "As it's run here, against 16 measured levels of s and p elements on a site (13 in Si or Ge), this method was 0.10 eV off on average, or 10% of the gap (42% at worst), and mostly too high, where guessing mid-gap is 31% off. That passed our mark. It gave no value for 2 more. The tests of the method as it's run here weren't blind: the calculation, and our rules for which values count, were refined after results on those cases had been seen, though nothing was fitted to them. Any level at which the 4f shell of Er gains or loses an electron is missing, and so is any charge that needs one."}, "values": {"host_band_gap_eV": 1.89, "stable_charges": [0], "transition_levels": []}}}, "agreement": "The functionals r²SCAN, HSE06 and DD-RSH-CAM agree that this defect stays neutral, with no donor or acceptor level. These results aren't independent: the hybrids start from r²SCAN's structures and spins, or from each other's, and try no other charge, and r²SCAN takes HSE06's band edges.", "formation_energy_from_the_elements_in_mid_gap": {"about": "The guest comes from its element at 0 K, and any atom that it replaces returns to its own, so no compound limits their chemical potentials. The Fermi level is in the middle of HSE06's gap, and each method has its own lowest charge there. The elements have r²SCAN's structures and magnetic orders in each method, but for weak moments and moves worth under 0.05 eV, and any change that r²SCAN found in a larger supercell is added in each. Unless it's noted otherwise, the r²SCAN and rev-vdW-DF2 values are VASP's, shifted by our DFT code's difference from it on single points in r²SCAN. The HSE06 value comes from the same code and supercells as its levels, with no dispersion forces. The rev-vdW-DF2 value comes from single points in VASP on r²SCAN's structures and spins, at each charge within 0.5 eV of the lowest in r²SCAN. HSE06's and rev-vdW-DF2's formation energies haven't been checked against measurements. The 4f electrons of Er are held in the core, in the metal too, which may move all these values alike by some tenths of an eV.", "r²SCAN": {"program": "VASP, shifted towards our DFT code", "charge": 0, "energy_eV": -0.05}, "HSE06": {"program": "our DFT code", "charge": 0, "energy_eV": 0.04, "by_charge_with_fermi_level_at_valence_band_top_eV": {"0": 0.04}}, "rev-vdW-DF2": {"program": "VASP, shifted towards our DFT code", "charge": 0, "energy_eV": 0.35}, "agreement": {"on_the_sign": "too near zero to tell", "spread_eV": 0.4, "spread_as_percent_of_the_mean_size": 273}}, "explaining_quantities": {"about": "These are for the first supercell, and the charges that came out stable, except those whose energy is only an estimate. Each functional relaxes from the last one's structure, and stops once it's predicted to gain under 8 meV more (16 in r²SCAN, after its first step), so distances may be a few hundredths of an Å off its own minimum, or still the last one's. One k-point can split bonds that should be equal, by as much as 6% for a soft centre in a narrow gap, and so a splitting of that size doesn't show a real distortion. A guest's move off its site may be false too. Orbitals are Kohn–Sham ones at the supercell's one k-point, which misses the band edges, and count from that functional's own valence-band top with no correction for the cell's charge, so they aren't transition levels. The nearest atoms needn't all be bonded.", "host_band_edges_on_r²SCAN's_structure_with_the_mean_potentials_aligned": {"r²SCAN": {"valence_band_top_eV": 0.0, "conduction_band_bottom_eV": 1.28}, "HSE06": {"valence_band_top_eV": -0.18, "conduction_band_bottom_eV": 1.49}}, "host_static_permittivity_in_r²SCAN_principal_values": [12.6, 12.6, 12.6], "r²SCAN": {"moments_and_shares": "within VASP's atomic spheres", "nearest_atoms_of_the_replaced_atom_Å": {"As": [2.45, 2.45, 2.45, 2.45]}, "by_charge": {"0": {"no_atom_moved_in_this_functional": true, "nearest_atoms_Å": {"As": [2.68, 2.68, 2.69, 2.69]}, "guest_off_its_site_Å": 0.04, "largest_move_of_a_host_atom_Å": 0.25, "the_cell's_moment_μB": 0, "highest_filled_orbital": {"eV": -0.54, "percent_on_the_guest": 16}, "lowest_empty_orbital": {"eV": 1.86, "percent_on_the_guest": 18}}}}, "HSE06": {"moments_and_shares": "Hirshfeld's and Voronoi's, in our DFT code", "nearest_atoms_of_the_replaced_atom_Å": {"As": [2.45, 2.45, 2.45, 2.45]}, "by_charge": {"0": {"nearest_atoms_Å": {"As": [2.71, 2.71, 2.71, 2.72]}, "guest_off_its_site_Å": 0.03, "largest_move_of_a_host_atom_Å": 0.28, "the_cell's_moment_μB": 0, "highest_filled_orbital": {"eV": -0.58, "percent_on_the_guest": 6}, "lowest_empty_orbital": {"eV": 2.22, "percent_on_the_guest": 7}}}}, "DD-RSH-CAM": {"moments_and_shares": "Hirshfeld's and Voronoi's, in our DFT code", "nearest_atoms_of_the_replaced_atom_Å": {"As": [2.45, 2.45, 2.45, 2.45]}, "by_charge": {"0": {"nearest_atoms_Å": {"As": [2.7, 2.7, 2.71, 2.71]}, "guest_off_its_site_Å": 0.04, "largest_move_of_a_host_atom_Å": 0.28, "the_cell's_moment_μB": 0, "highest_filled_orbital": {"eV": -0.57, "percent_on_the_guest": 6}, "lowest_empty_orbital": {"eV": 2.26, "percent_on_the_guest": 7}}}}}, "structure": {"host": {"relaxed_in": "r²SCAN", "relaxed_by": "our DFT code", "cell": {"a": 5.671}, "sites": [["Ga", "3c", 0, 0.5, 0.5], ["Al", "1a", 0, 0, 0], ["As", "4e", 0.2498, 0.2498, 0.2498]], "starting_structure": "an ordered model of a disordered alloy, made by putting other elements into a structure from the Materials Project or the Crystallography Open Database and relaxing it with the learned potential PET-OMat"}, "defect_in_r²SCAN": {"supercell_vectors_Å": [[-5.671, -5.671, 5.671], [-5.671, 5.671, 5.671], [-5.671, 0.0, -11.342]], "the_16_nearest_atoms_from_the_guest_by_charge_Å": {"0": [["As", 1.56, 1.53, 1.55], ["As", -1.55, 1.53, -1.58], ["As", -1.53, -1.6, 1.52], ["As", 1.52, -1.59, -1.54], ["Ga", -2.87, -0.06, 2.85], ["Ga", 0.01, 2.86, 2.87], ["Ga", -2.88, 2.85, -0.03], ["Ga", 2.88, -0.06, -2.87], ["Ga", 2.9, 2.85, 0.0], ["Ga", 2.88, -0.03, 2.87], ["Ga", 0.0, 2.86, -2.9], ["Ga", -2.87, -0.03, -2.9], ["Ga", 0.0, -2.93, 2.87], ["Ga", 2.88, -2.93, -0.02], ["Ga", -2.88, -2.93, -0.01], ["Ga", 0.01, -2.93, -2.9]]}}}, "notes": {"on all the methods": ["Charges from +2 to −4 were calculated, in a supercell of 48 atoms whose images lie 9.8 Å apart. There, at one mean-value k-point, away from Γ, VASP relaxed 30 defect structures with PBEsol, and then, with r²SCAN, the best at each charge that the defect held. A relaxation stops, often at its first step in the second functional, once it is predicted to gain under 4 meV more in the first or 8 meV in the second (16 after its first step), and that gain is counted. One that runs out of steps may have up to 50 meV left. The size correction (after Kumagai and Oba) uses a static permittivity of 12.6. Of the structures in PBEsol, 4 began from random distortions, at a charge of 0. Where PBEsol left other forms near the best there, the lowest few were relaxed in r²SCAN too. Last, three in PBEsol began from the best structure of a nearby charge. That stage found no clearly lower state that is counted.", "The 4f electrons of Er are held in the core, so any band edge, level or trapping that they would bring is left out.", "An electron that might trap itself beside it wasn't sought.", "Only the nearest neighbours are listed, so longer bonds may be left out.", "Every value leaves out spin–orbit coupling, which in r²SCAN narrows the host's gap by 0.10 eV (8%).", "The host was relaxed with its symmetry kept. On a coarser k-mesh that both codes took, VASP's gap with the supercell's PAW files differs from our DFT code's in HSE06 by −0.017 eV (−1.0%), and in DD-RSH-CAM by −0.084 eV (−4.5%). The conduction-band bottom is set by our DFT code's gap, so depths below it from VASP's cells would change by as much against VASP's own.", "DD-RSH-CAM's share of exact exchange comes from the electronic permittivity in r²SCAN, and wasn't made self-consistent. Fitted to the screening in the random-phase approximation on r²SCAN's bands, its inverse range is 1.20 Å⁻¹.", "The search can still miss a lower structure. In 91 settled defects of a random sample, twelve further random starting structures at each charge that they held lowered the least energy at some Fermi level by over 0.1 eV in 11, in r²SCAN's first supercell. The median of those falls was 0.4 eV (17% of the gap), and the largest 1.9 eV. Counting unstable charges too, 27 of 424 states fell by over 0.1 eV. This record's values include no such further random structures.", "To scale any error here, 0.1 eV is 6% of this crystal's gap in HSE06. The tests and other runs of ours that the methods' notes cite mostly used earlier builds of the programs."], "on r²SCAN": ["Aligned by the mean electrostatic potential, HSE06's valence-band top lies 0.18 eV below r²SCAN's, and its conduction-band bottom 0.21 eV above r²SCAN's, whose gap is 1.28 eV with the supercell's settings. Unless it is said below, a deep level stays put while those edges move, so its depth changes by that edge's shift.", "With r²SCAN, VASP also relaxed the states that are stable or nearly so in a larger supercell, of 96 atoms whose images lie 13.9 Å apart, and corrected them likewise. That changed their energies by −0.02 eV at 0. In that cell they and the perfect crystal were last relaxed with four k-points in place of one, which by itself changed their energies by up to 0.06 eV. The results include those changes, while the structures are the first cell's. Any other charge takes the change of the nearest one that was repeated. Counting from the valence-band top, the first cell alone gave no level in the gap.", "The defect is neutral at every Fermi level, with no level in the gap.", "At a charge of 0, it has 4 As at 2.68 Å, where Al had 4 As at 2.45 Å.", "These energies put the crystal 3 meV per atom above its competing phases of other formulas, which is within the functional's error, so it is taken as level with them, which narrows the chemical potentials' range or fixes them.", "With the Fermi level at the valence-band top, the formation energy is 3.41 eV at a charge of +2, 7.05 eV at −2, 9.75 eV at −3 and 12.63 eV at −4. By these runs those charges are never stable, and in a larger cell the defect may not keep them.", "At a charge of +1 and −1, where it isn't stable, the last carriers may be the band's own, which only so small a cell holds near the defect.", "The chemical potentials rest on energies at 0 K in r²SCAN, by our DFT code, of the elements, the host and any competing phases, each relaxed within its symmetry and searched for lower magnetic states in small cells. Those phases were picked from lists of known and predicted crystals by earlier calculations and learned potentials' estimates, so one may have been missed. Unmeasured cells that seem to be only the host with a little of the guest weren't counted.", "The formation energy depends only on the difference between the two chemical potentials, and other pairs may give the same.", "In our DFT code's runs too the 4f electrons of Er were held in the core, which can put a potential that is counted from the metal some tenths of an eV off."], "on HSE06": ["Our DFT code then relaxed the perfect cell and seven of the defect's structures in HSE06, on the same lattice. The perfect cell's atoms hardly moved. The valence-band top and the gap of 1.67 eV are HSE06's by our DFT code for the crystal's own cell, whose atoms were relaxed likewise, but on a k-mesh and with its symmetry kept. That hardly changed the gap.", "At each structure's end our DFT code searched for a lower electronic state, with the net spin free. The atoms were held in that search, so it can miss a state that is lower only once they have moved. For the states that count it found none more than 0.03 eV lower.", "With r²SCAN, VASP also relaxed the states that are stable or nearly so in a larger supercell, of 96 atoms whose images lie 13.9 Å apart, and corrected them likewise. That changed their energies by −0.02 eV at 0. In that cell they and the perfect crystal were last relaxed with four k-points in place of one, which by itself changed their energies by up to 0.06 eV. HSE06 wasn't run in that cell, and its energies at those charges are given the same changes. Any other charge takes the change of the nearest one that was repeated.", "The defect is neutral at every Fermi level, with no level found in the gap. No positive state was found to be stable in the gap (though the crossing (+1/0) lies only 0.47 eV inside the valence band). No negative state was found to be stable in the gap.", "Counting from the valence-band top, the study from r²SCAN's energies, in the same gap, has no level in the gap.", "At a charge of 0, it has 4 As at 2.71 Å, where Al had 4 As at 2.45 Å.", "In HSE06 some of the charge is in a band at a charge of −2, −3 and −4, so those are left out.", "The defect's own relaxation in HSE06 gained 0.01 eV at +2, 0.00 eV at +1, 0.01 eV at 0 and 0.01 eV at −1."], "on DD-RSH-CAM": ["Our DFT code then relaxed the perfect cell and seven of the defect's structures in DD-RSH-CAM, on the same lattice. The perfect cell's atoms moved by up to 0.01 Å, which gained 0.01 eV, and the defect's structures were given the same moves beforehand. The valence-band top and the gap of 1.89 eV are DD-RSH-CAM's by our DFT code for the crystal's own cell, whose atoms were relaxed likewise, but on a k-mesh and with its symmetry kept. That widened the gap by 0.01 eV. DD-RSH-CAM's share of exact exchange falls from 100% at short range to 9% at long range, which is the inverse of the crystal's electronic permittivity, and is half way between at 0.4 Å.", "At each structure's end our DFT code searched for a lower electronic state, with the net spin free. The atoms were held in that search, so it can miss a state that is lower only once they have moved. For the states that count it found none more than 0.03 eV lower.", "With r²SCAN, VASP also relaxed the states that are stable or nearly so in a larger supercell, of 96 atoms whose images lie 13.9 Å apart, and corrected them likewise. That changed their energies by −0.02 eV at 0. In that cell they and the perfect crystal were last relaxed with four k-points in place of one, which by itself changed their energies by up to 0.06 eV. DD-RSH-CAM wasn't run in that cell, and its energies at those charges are given the same changes. Any other charge takes the change of the nearest one that was repeated.", "The defect is neutral at every Fermi level, with no level found in the gap. No positive state was found to be stable in the gap (though the crossing (+1/0) lies only 0.38 eV inside the valence band). No negative state was found to be stable in the gap (though the crossing (0/−1) lies only 0.28 eV inside the conduction band).", "Counting from the valence-band top, the study from r²SCAN's energies, in HSE06's gap of 1.7 eV, has no level in the gap.", "At a charge of 0, it has 4 As at 2.70 Å, where Al had 4 As at 2.45 Å.", "In DD-RSH-CAM some of the charge is in a band at a charge of −2, −3 and −4, so those are left out.", "The defect's own relaxation in DD-RSH-CAM gained 0.02 eV at +2, 0.01 eV at +1, 0.02 eV at 0 and 0.02 eV at −1."]}, "run_times": ["HSE06 single point, with a search for lower states, in our DFT code (48 atoms): 230 s on 8 vCPUs (Intel Xeon).", "HSE06 relaxation, with a search for lower states, in our DFT code, 8 runs (48 atoms): 276 to 1,671 s each on 8 vCPUs (AMD EPYC, Intel Xeon).", "HSE06 band edges of the host in our DFT code, 2 runs (8 atoms): 16 s each on 16 vCPUs (AMD EPYC, Intel Xeon).", "HSE06 relaxation of the host's own cell in our DFT code (8 atoms): 14 s on 8 vCPUs (AMD EPYC).", "DD-RSH-CAM single point, with a search for lower states, in our DFT code (48 atoms): 284 s on 8 vCPUs (AMD EPYC).", "DD-RSH-CAM relaxation, with a search for lower states, in our DFT code, 8 runs (48 atoms): 234 to 2,318 s each on 8 vCPUs (AMD EPYC, Intel Xeon).", "DD-RSH-CAM band edges of the host in our DFT code, 2 runs (8 atoms): 26 to 37 s each on 16 vCPUs (Intel Xeon).", "DD-RSH-CAM relaxation of the host's own cell in our DFT code (8 atoms): 29 s on 8 vCPUs (Intel Xeon).", "HSE06 single point of a reference in our DFT code, 2 runs (1 to 2 atoms): 11 to 21 s each on 8 vCPUs (AMD EPYC).", "r²SCAN single point, with a search for lower states, in our DFT code, 2 runs (48 atoms): 50 to 68 s each on 8 vCPUs (AMD EPYC, Intel Xeon).", "r²SCAN single point of a reference in our DFT code, 2 runs (1 to 2 atoms): 3 to 5 s each on 8 vCPUs (AMD EPYC)."]}